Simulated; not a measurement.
{"title": "A matched pair for the selective deposition of Ru: Ru(tmm)(CO)₃, with BuPO₃H₂ as the inhibitor, on Ru(0001) and on HfO₂", "precursor": "Ru(tmm)(CO)₃ [tricarbonyl(trimethylenemethane)ruthenium]", "inhibitor": "BuPO₃H₂ [butylphosphonic acid]", "co-reactant": "H₂ [hydrogen]", "series": ["Selective deposition: each precursor, after BuPO₃H₂ [butylphosphonic acid], on two surfaces. The first is bare Ru(0001), and the second is amorphous HfO₂ with 6.7 OH per nm²", "Selective deposition: Ru(tmm)(CO)₃ [tricarbonyl(trimethylenemethane)ruthenium], after each inhibitor, on two surfaces. The first is bare Ru(0001), and the second is amorphous HfO₂ with 6.7 OH per nm²", "Selective deposition: Ru(tmm)(CO)₃ [tricarbonyl(trimethylenemethane)ruthenium], after BuPO₃H₂ [butylphosphonic acid], on two surfaces. The first is bare Ru(0001), and the second is each member in turn"], "method": "Plane-wave PAW DFT, on periodic slabs. Learned potentials quenched any glass and proposed the poses and paths, and r²SCAN+rVV10 refined the lowest, so it gives the structures, bond lengths and charges. The other functionals' energies are single points on those structures, with hybrids only where the slab has a gap. A lower pose or path may exist, and only a few sorts of first reaction were searched. On a layer those were up to three sorts at what is left of the surface, and one attack on the inhibitor.", "known_errors": "Such calculations failed our test of whether they predict a measured selectivity. A kinetic rule, which we fixed beforehand, turned their energies into a call of growth on one surface, on the other, or with no selectivity. It was right for 22 of 50 published cases (44%), where always saying “no selectivity” is right for 25. Of the 25 selective cases it got 6 and had 3 backwards, and it called 9 of the other 25 selective. Where all the functionals agreed it was right for 19 of 38. On 24 further cases it got 11, as does that same guess. This tests the slabs, the energies and that rule together, and says nothing of any one energy's accuracy. The simpler comparisons of rates that are given here weren't tested themselves, and neither they nor the methods' agreement should be read as a forecast of whether or where a film grows. Each surface is one small, ideal patch, which is taken to stay as it is. A rate is that of the most reactive site that was found, however scarce, so a face with few such sites can seem as reactive as one with many. Steps, grain boundaries, dirt, later reactions, the precursor's decomposition in the gas and the growth of nuclei are left out, so a ratio of first steps' rates isn't a film's selectivity. This method's transition states missed our check against measurements: r²SCAN+rVV10 put 18 of 19, mostly of small molecules on silicon and metals, lower against the gas than experiments do, and was off by 0.38 eV on average (76% of their mean size, or 3.7 decades in a rate at 250 °C), and rev-vdW-DF2 by 0.30 eV (59%). A second check judged r²SCAN+rVV10's mean errors by pass marks that we fixed beforehand. Its measurements are mostly of small molecules, and its desorptions mostly of weakly bound ones, near 200 K. The 55 free-energy barriers to desorption from metals were 22% off, mostly too high, which passes, but is no better than guessing one value for all (rev-vdW-DF2 was 30% off, mostly too low, and misses). Without Au and Ag r²SCAN+rVV10's error is 32%, which would miss. The 31 on bare oxides and graphite were 18% off, which passes (rev-vdW-DF2 was 29% off, and misses). The 20 prefactors of desorption were 1.5 decades off, mostly too high, which only just passes, but is no better than guessing one value for all. The 16 free-energy barriers to a first reaction on metals were 26% off, mostly too low, which misses (rev-vdW-DF2 was 26% off, mostly too low, and misses). The 14 free-energy barriers to a layer's decomposition on metals were 51% off, mostly too high, which misses, and is no better than guessing one value for all (rev-vdW-DF2 was 50% off, and misses). The worst was four times too high, in a perfect layer that left its fragments no free site, and 3 more layers gave no value. The 10 chances that a precursor reacts at a collision were 4.2 decades off, too high in 8, which misses, and is no better than guessing one value for all (rev-vdW-DF2 was 4.0 decades off, too high in 8, and misses). About half of those references are our estimates from the dose that saturates a face, whereas the calculation is for its best site. The 12 chances that H₂ or CH₄ reacts at a collision with a metal were 1.6 decades off, too high in 12, which passes (rev-vdW-DF2 was 1.0 decades off, too high in 10, and passes). The 43 full layers' densities were 27% off, which misses. On metals the outcome was right for 42 of 43 molecules that react on heating, and 18 of 27 that leave whole, which misses. Another 5 of its slowest cases hadn't ended. No rate was checked for a precursor of Mo, Ru or Hf, on a native oxide, or for any precursor on a layer.", "definitions": "Energies are electronic ones, in eV, with no zero-point term. A binding energy, a top and a reaction energy count from the surface and the molecule apart, and are negative where they lie lower. A reaction's top is its highest saddle, or what stands in for one, and its products may lie higher still. Its barrier is that top above the whole molecule's bound state, as it's given. No barrier was searched between that state and the gas or a path's start, so the desorption barrier is taken as the binding's size. A reaction's values are those of the site where its path was followed, and its product may lie lower at another. A table of the fastest reaction's rates takes each method's own fastest at each temperature. But on a layer each reaction's way in from the gas was followed too, and gives the top where it's the harder step. A layer's loss counts from the intact layer, with any co-reactant apart. It's that of one of the better-held molecules, so a weaker one may go sooner, and the last ones later. A method that has no value for it is given r²SCAN+rVV10's in the fates. Those and the uptakes are a freshly dosed layer's, before any co-reactant. A star marks what is bound to the surface, and ·H a molecule or ligand that has taken up a hydrogen.", "rates": {"about": "Rates are by transition-state theory, from each named method's energies on r²SCAN+rVV10's structures, with a value for each temperature. The spread is the range of the methods' logarithms. rev-vdW-DF2 and optB88-vdW are close kin, so their agreement shows little. Gases are ideal, with their translation, rigid rotation, symmetry number and spin. Calculated vibrations are r²SCAN+rVV10's harmonic ones, of the whole molecule and of the surface's light atoms that it engages. A small imaginary one counts as real, and any under 50 cm⁻¹ is raised to that. Estimated vibrations come from a rule of ours, which turns a gas's rigid motions into soft vibrations and is fitted to calculated ones, so their prefactors are only typical ones. On 919 calculated states, most of them outside that fit, it misses the free energy's thermal part by 12% on average (about 13-fold in a rate at 280 °C), and by far more with bulky ligands, so it's shifted to match a like calculated state where there is one. For a bulky precursor that is bonded or reacting on an insulator's layer, that shift instead comes from fits of ours to how tightly its structure is held, made on about 4,000 calculated states. With each face left out in turn, they miss those states' thermal part by 5% on average (about threefold in a rate at 250 °C). They're less sure in the most crowded states, and at a top that is no saddle. On a conductor's layer the same fits are used, and are less sure, since they were made on insulators. They're corrected there by half of their mean miss on the clean face, for that precursor or else for others. Every site is taken to cover 0.2 nm², to match the calculated one, to ignore its neighbours and to trap each molecule that strikes it while it's empty. Desorption follows from that by detailed balance. “At once” marks a constant over kT/h, about 10¹³ s⁻¹, where this theory fails and no spread is given. A reaction's rate is how fast an unreacted site is converted for good, if that were its only reaction. A product can fall back until its by-product leaves, or until a further step uses it up, which is assumed to take a second. Only the time that a site spends unreacted is counted, so a rate can exceed that step's. A reaction with no barrier, whose product lies below the bound molecule, is taken straight from the gas, with no wait as that molecule, so its rate is an upper limit. A layer's group that leaves as a molecule counts as lost only once it's in the gas. An H atom that splits off an arriving molecule on a metal is assumed not to return. The rate includes the wait for a molecule, so it can't exceed the collisions, and methods that all reach that limit may still differ on the barrier. Tunnelling, other conformers and a weakly bound molecule's free gliding are left out, so the spread isn't the whole error. These are single steps on an ideal face, and not rates of growth.", "celsius": [150, 250, 350], "pressures_Pa": {"precursor": 10, "inhibitor": 100, "co-reactant": 100}}, "surfaces": {"Ru(0001)": {"is": "bare Ru(0001)", "work_function_eV": {"r²SCAN+rVV10": 5.15}}, "HfO₂": {"is": "amorphous HfO₂ with 6.7 OH per nm²", "note": "This is one patch of 1.2 nm² of one glass, whose sites differ from each other and from other patches'.", "slab's_band_edges_from_the_vacuum_eV": {"r²SCAN+rVV10": {"highest_filled": -5.69, "lowest_empty": -1.4}, "HSE06-D3(BJ)": {"highest_filled": -6.39, "lowest_empty": -1.07}}}}, "precursor_on_the_clean_surfaces": {"Ru(0001)": {"cell": "1.01 nm², 64 atoms before the gas, 3×3 k-points and 540 eV", "doubts": ["Some of these results are doubtful; see the notes after them."], "whole_molecule": {"held_by": "10 bonds between its C and the face's Ru, 3 bonds between its Ru and the face's Ru and 1 bond between its O and the face's Ru", "shortest_distances_Å": {"its C to the face's Ru": 2.0, "its Ru to the face's Ru": 2.66, "its O to the face's Ru": 2.19}, "its_most_stretched_bond": "Ru–C, by 61%", "bader_charge_of_the_bound_molecule_e": -1.39, "binding_energy_eV": {"r²SCAN+rVV10": -4.17, "rev-vdW-DF2": -3.54, "optB88-vdW": -3.2, "spread": "0.97 eV (23%)"}, "vibrations": "calculated", "desorption": {"log10_prefactor_per_second_at_250_C": 18.9, "log10_rate_constant_per_second": {"r²SCAN+rVV10": [-32.3, -22.5, -15.8], "rev-vdW-DF2": [-24.7, -16.3, -10.7], "optB88-vdW": [-20.7, -13.1, -8.0], "spread": [11.6, 9.4, 7.8]}}}, "fastest_reaction_by_r²SCAN+rVV10_at_250_C": {"equation": "Ru(tmm)(CO)₃ → C₇H₅O₃Ru* + H*, by C–H scission", "doubts": ["Its top is the highest structure on the lowest way through all that DFT's search calculated, and may be no true saddle.", "Some of these results are doubtful; see the notes after them."], "sort": "scission of one of its C–H bonds", "lengths_at_its_top_Å": {"C–H, parting": 1.57}, "bader_charge_of_the_gas's_atoms_at_its_end_e": -1.74, "vibrations": "calculated", "log10_prefactor_per_second_at_250_C": 13.1, "notes_on_the_results": {"doubts": ["An approximate top stands in for its transition state, so its rate is rough."]}}, "other_reactions": [{"equation": "Ru(tmm)(CO)₃ → Ru(tmm)(CO)₂* + CO*", "doubts": ["Some of these results are doubtful; see the notes after them."], "notes_on_the_results": {"doubts": ["At 250 °C its product mostly falls back.", "Its top has no imaginary vibration among the atoms that were moved, so it's very flat, or needs more of the face to move.", "Its reaction energy is that of a lower form of the product, to which no way was calculated."]}}], "notes_on_the_results": {"doubts": ["The bound molecule has a bond far longer than in the gas (Ru–C, by 61%), so it's only loosely called whole. Its binding, and the barriers that count from it, are those of a molecule that has already opened or partly come apart."]}}}, "inhibitor_on_the_clean_surfaces": {"Ru(0001)": {"cell": "1.01 nm², 64 atoms before the gas, 3×3 k-points and 540 eV", "whole_molecule": {"held_by": "1 bond between its O and the face's Ru", "shortest_distances_Å": {"its O to the face's Ru": 2.14}, "bader_charge_of_the_bound_molecule_e": -0.06, "binding_energy_eV": {"r²SCAN+rVV10": -1.78, "rev-vdW-DF2": -1.46, "optB88-vdW": -1.57, "spread": "0.32 eV (18%)"}, "vibrations": "calculated", "desorption": {"log10_prefactor_per_second_at_250_C": 18.9, "log10_rate_constant_per_second": {"r²SCAN+rVV10": [-2.1, 2.0, 4.7], "rev-vdW-DF2": [1.8, 5.1, 7.3], "optB88-vdW": [0.4, 4.0, 6.4], "spread": [3.9, 3.1, 2.6]}}}, "fastest_reaction_by_r²SCAN+rVV10_at_250_C": {"equation": "BuPO₃H₂ → O₂P(OH)Bu* + H*, by O–H scission", "sort": "scission of its O–H bond", "lengths_at_its_top_Å": {"O–H, parting": 1.25}, "bader_charge_of_the_gas's_atoms_at_its_end_e": -0.94, "vibrations": "calculated", "log10_prefactor_per_second_at_250_C": 12.6}, "other_reactions": [{"equation": "BuPO₃H₂ → C₄H₁₀O₃P* + H*, by C–H scission", "doubts": ["Some of these results are doubtful; see the notes after them."], "notes_on_the_results": {"doubts": ["On its path the molecule comes near its periodic image, so the values include that contact.", "Its reaction energy is that of a lower form of the product, to which no way was calculated."]}}]}, "HfO₂": {"whole_molecule": {"held_by": "1 bond between its O and the face's Hf and 2 hydrogen bonds between its H and the face's O", "shortest_distances_Å": {"its O to the face's Hf": 2.17, "its H to the face's O": 1.44}, "its_most_stretched_bond": "O–H, by 10%", "bader_charge_of_the_bound_molecule_e": -0.06, "binding_energy_eV": {"r²SCAN+rVV10": -2.2, "rev-vdW-DF2": -1.91, "optB88-vdW": -2.15, "HSE06-D3(BJ)": -2.32, "ωB97M-V": -2.15, "spread": "0.41 eV (19%)"}, "vibrations": "calculated", "desorption": {"log10_prefactor_per_second_at_250_C": 20.8, "log10_rate_constant_per_second": {"r²SCAN+rVV10": [-5.4, -0.3, 3.0], "rev-vdW-DF2": [-1.9, 2.5, 5.4], "optB88-vdW": [-4.8, 0.1, 3.4], "HSE06-D3(BJ)": [-6.8, -1.5, 2.1], "ωB97M-V": [-4.7, 0.2, 3.5], "spread": [4.9, 4.0, 3.3]}}}, "fastest_reaction_by_r²SCAN+rVV10_at_250_C": {"equation": "OH* + BuPO₃H₂ → O₂P(OH)Bu* + H₂O", "doubts": ["Some of these results are doubtful; see the notes after them."], "sort": "condensation of its O–H with the face's O–H group", "lengths_at_its_top_Å": {"O–H, parting": 1.61, "H–O, forming": 0.99, "Hf–O, forming": 2.83}, "vibrations": "calculated and estimated", "log10_prefactor_per_second_at_250_C": 12.7, "notes_on_the_results": {"doubts": ["Another proposed path, which might be lower, came to nothing in DFT.", "One of its bonds parts where no saddle was located, so its saddle is that of another stage."]}}, "other_reactions": [{"equation": "BuPO₃H₂ → PC₄H₁₀O₃* + H*", "notes_on_the_results": {"doubts": ["No barrier was found."]}}, {"equation": "BuPO₃H₂ → O₂P(OH)Bu* + H*, by O–H scission", "doubts": ["Some of these results are doubtful; see the notes after them."], "notes_on_the_results": {"doubts": ["At 250 °C its product mostly falls back.", "Another proposed path, which might be lower, came to nothing in DFT."]}}]}}, "inhibitor_layers": {"Ru(0001)": {"form": "a layer of PC₄H₁₀O₃ from BuPO₃H₂, held by O–Ru bonds (BuPO₃H₂ → PC₄H₁₀O₃* + ½ H₂)", "molecules_in_the_cell": 9, "molecules_per_nm2": 5.7, "height_Å": 8.9, "bonds_to_the_face": {"O–Ru": {"for_each_molecule": 2.3, "mean_Å": 2.16}}, "share_of_the_face_hidden_from_above": 1.0, "widest_opening_from_above_Å": 0.0, "widest_opening_with_one_missing_Å": 2.2, "energy_of_adding_the_first_eV": {"r²SCAN+rVV10": -2.27, "rev-vdW-DF2": -1.89, "optB88-vdW": -2.03, "spread": "0.38 eV (17%)"}, "loss_by_heat": {"equation": "2 PC₄H₁₀O₃* → P₂C₈H₁₈O₅* + H₂O*", "doubts": ["An acid's layer on a metal may also decompose by C–H scission, which wasn't searched, and so may go far sooner than this.", "Some of these results are doubtful; see the notes after them."], "vibrations": "calculated and estimated", "notes_on_the_results": {"doubts": ["By r²SCAN+rVV10 at 250 °C its product mostly falls back, so its rate of crossing is an upper limit on its decomposing by this path.", "Bonds other than its own changed too, and the energies include that.", "In 2 PC₄H₁₀O₃* → P₂C₈H₁₈O₅* + H₂O* nothing was followed to the gas. Its products lie where the path ended, which may be far above their lowest places. So the molecule may decompose nearly as fast as it crosses that top."]}}}, "HfO₂": {"form": "a layer of PC₄H₁₀O₃ from BuPO₃H₂, held by O–Hf bonds, in place of some of the face's OH (BuPO₃H₂ + OH* → PC₄H₁₀O₃* + H₂O)", "doubts": ["Some of these results are doubtful; see the notes after them."], "molecules_in_the_cell": 4, "molecules_per_nm2": 3.3, "height_Å": 5.4, "bonds_to_the_face": {"O–Hf": {"for_each_molecule": 2.0, "mean_Å": 2.19}}, "hydrogen_bonds": {"the face's O–H to its O": {"for_each_molecule": 0.5, "mean_Å": 2.08}, "its O–H to the face's O": {"for_each_molecule": 0.5, "mean_Å": 1.73}}, "share_of_the_face_hidden_from_above": 0.93, "widest_opening_from_above_Å": 1.6, "widest_opening_with_one_missing_Å": 3.3, "face's_protons_left_in_the_cell": {"O–H": 4}, "energy_of_adding_the_first_eV": {"r²SCAN+rVV10": -2.15, "rev-vdW-DF2": -1.81, "optB88-vdW": -2.03, "HSE06-D3(BJ)": -2.25, "ωB97M-V": -2.28, "spread": "0.47 eV (22%)"}, "loss_by_heat": {"equation": "C₄H₁₀O₃P* + H* → BuPO₃H₂", "doubts": ["Some of these results are doubtful; see the notes after them."], "note": "In r²SCAN+rVV10 its top is crossed far faster than this, and the rate is set by the escape of what leaves.", "reaction_energy_with_the_by_product_in_the_gas_eV": {"r²SCAN+rVV10": 4.0, "rev-vdW-DF2": 3.52, "optB88-vdW": 3.91, "HSE06-D3(BJ)": 4.0, "ωB97M-V": 4.18, "spread": "0.66 eV (16%)"}, "vibrations": "calculated and estimated", "notes_on_the_results": {"doubts": ["Its top has no imaginary vibration among the atoms that were moved, so it's very flat, or needs more of the face to move.", "The layer is crowded, in that its weakest molecule gains up to 0.8 eV less than a lone one in r²SCAN+rVV10. Any one molecule's loss can relieve that, so a fast loss may only thin the layer."]}}, "loss_by_H₂": {"equation": "C₄H₁₀O₃P* + H₂ → BuPO₃H₂ + H*", "doubts": ["Some of these results are doubtful; see the notes after them."], "reaction_energy_with_the_by_product_in_the_gas_eV": {"r²SCAN+rVV10": 3.77, "rev-vdW-DF2": 3.45, "optB88-vdW": 3.79, "HSE06-D3(BJ)": 3.72, "ωB97M-V": 3.8, "spread": "0.35 eV (9%)"}, "vibrations": "calculated", "notes_on_the_results": {"doubts": ["The layer is crowded, in that its weakest molecule gains up to 0.8 eV less than a lone one in r²SCAN+rVV10. Any one molecule's loss can relieve that, so a fast loss may only thin the layer."]}}, "notes_on_the_results": {"doubts": ["A proton moved as the first molecule relaxed, so that its energy is that of PC₄H₉O₃, and not quite its equation's."]}}}, "precursor_on_a_full_layer": {"Ru(0001)": {"whole_molecule": {"held_by": "no bond or hydrogen bond, going by distances", "shortest_distances_Å": {"its O to an inhibitor's H": 2.52}, "height_of_its_Ru_above_the_undisturbed_layer's_highest_heavy_atom_Å": 2.5, "bader_charge_of_the_bound_molecule_e": -0.01, "binding_energy_eV": {"r²SCAN+rVV10": -0.4, "rev-vdW-DF2": -0.33, "optB88-vdW": -0.53, "spread": "0.20 eV (50%)"}, "vibrations": "estimated", "desorption": {"log10_rate_constant_per_second": {"r²SCAN+rVV10": [12.8, "at once", "at once"], "rev-vdW-DF2": ["at once", "at once", "at once"], "optB88-vdW": [11.3, 12.5, "at once"]}}}, "notes_on_the_results": {"doubts": ["The search met a form of the layer that lies 0.36 eV below the one that it was given, and its energies count from that."]}}}, "precursor_on_a_layer_with_one_molecule_missing": {"Ru(0001)": {"whole_molecule": {"held_by": "no bond or hydrogen bond, going by distances", "shortest_distances_Å": {"its C to an inhibitor's H": 2.7}, "height_of_its_Ru_above_the_undisturbed_layer's_highest_heavy_atom_Å": 1.3, "bader_charge_of_the_bound_molecule_e": -0.01, "binding_energy_eV": {"r²SCAN+rVV10": -0.49, "rev-vdW-DF2": -0.36, "optB88-vdW": -0.61, "spread": "0.25 eV (51%)"}, "vibrations": "estimated", "desorption": {"log10_rate_constant_per_second": {"r²SCAN+rVV10": ["at once", "at once", "at once"], "rev-vdW-DF2": ["at once", "at once", "at once"], "optB88-vdW": [11.6, 12.7, "at once"]}}}, "notes_on_the_results": {"doubts": ["The search met a form of the layer that lies 0.59 eV below the one that it was given, and its energies count from that."]}}, "HfO₂": {"whole_molecule": {"held_by": "hydrogen bonding of its O to an inhibitor's H", "shortest_distances_Å": {"its O to an inhibitor's H": 1.99}, "height_of_its_Ru_above_the_undisturbed_layer's_highest_heavy_atom_Å": -0.7, "bader_charge_of_the_bound_molecule_e": 0.0, "binding_energy_eV": {"r²SCAN+rVV10": -0.77, "rev-vdW-DF2": -0.76, "optB88-vdW": -1.0, "HSE06-D3(BJ)": -0.86, "ωB97M-V": -0.77, "spread": "0.24 eV (31%)"}, "vibrations": "estimated", "desorption": {"log10_prefactor_per_second_at_250_C": 17.6, "log10_rate_constant_per_second": {"r²SCAN+rVV10": [8.4, 10.1, 11.3], "rev-vdW-DF2": [8.6, 10.3, 11.4], "optB88-vdW": [5.7, 8.0, 9.5], "HSE06-D3(BJ)": [7.4, 9.4, 10.7], "ωB97M-V": [8.4, 10.2, 11.4], "spread": [2.9, 2.3, 1.9]}}}, "other_reactions": [{"equation": "Ru(tmm)(CO)₃ → Ru(tmm)(CO)₂* + CO", "doubts": ["Some of these results are doubtful; see the notes after them."], "r²SCAN+rVV10": {"reaction_energy_with_the_by_product_in_the_gas_eV": 1.04}, "notes_on_the_results": {"doubts": ["Its saddle wasn't followed down to the reactants and the products.", "Other bonds changed too, or an inhibitor was pushed up, and the energies include that."]}}, {"equation": "[C₄H₁₀O₃P]* + Ru(tmm)(CO)₃ → [C₄H₁₀O₃P]Ru(tmm)(CO)₂* + CO, where the inhibitor's group is in square brackets", "doubts": ["Some of these results are doubtful; see the notes after them."], "r²SCAN+rVV10": {"reaction_energy_with_the_by_product_in_the_gas_eV": 0.78}, "notes_on_the_results": {"doubts": ["Its saddle wasn't followed down to the reactants and the products.", "Other bonds changed too, or an inhibitor was pushed up, and the energies include that."]}}]}}, "comparison": {"about": "These are calculated steps on ideal slabs, and no forecast of whether or where a film grows, even where the methods agree. A rule that we built on such steps called 22 of 50 published cases of selective deposition rightly (44%), where always saying “no selectivity” gets 25. What follows comes from the same states as the rates above. The precursor's uptake is how often an empty site gains it for at least a second. Where the bound molecule stays that long, every collision is assumed to count, less any that a calculated saddle before that state turns back. Otherwise it's the collisions times the chance of its likeliest reaction that leaves its central atom there. It has a range where a product can fall back or carry that atom off, or where the whole molecule, if it ignored its neighbours, would fill most sites but leaves within a second, as the further step that uses that state up takes a second or no time. Where r²SCAN+rVV10 has a by-product leave within that second, its calculated exit is the further step, and gives no range. By our own criterion the inhibitor stays where a lone molecule takes the layer's form within 100 s at 100 Pa, and then can't return to the gas within a second. A form that loses an H to a metal, or an acidic one to a bare metallic nitride's N or a metal's adsorbed O (whose hop to the metal is assumed), stays instead unless it's over 0.2 eV uphill in free energy, with that H adsorbed or gone as H₂ at 0.1 Pa, and always where we lack the H's energy. The layer is then taken to be complete, unless heat removes one of its molecules, or takes one over the top of a scission on a metal (other than a β hydrogen's), within a second, which may only thin it, and the precursor then has no rate. Nor has it where a form that wouldn't last crosses such a top, or loses one of two fragments other than H, sooner than it returns to the gas. Otherwise, where no form stays the surface is taken to be clean, though a few molecules may still break there, and where only another form does, whose layer wasn't calculated, the precursor has no rate. A layer is full by our own cut-off on what a further molecule gains, and a missing molecule's site is as it was before the inhibitor came. Further bonds, cross-links and reactions of a molecule's leftover ligands are left out, and only a few sorts of loss were searched. A form that has given off a by-product is assumed not to return, though on a hydroxylated oxide it might, by taking a neighbouring OH's proton.", "the_inhibitor's_fate": {"Ru(0001)": {"note": "These leave out a possible way of decomposing, which wasn't searched.", "rev-vdW-DF2": ["stays", "stays", "thins or decomposes"], "optB88-vdW": ["stays", "stays", "thins or decomposes"]}, "HfO₂": {"r²SCAN+rVV10": ["stays", "stays", "stays"], "rev-vdW-DF2": ["stays", "stays", "stays"], "optB88-vdW": ["stays", "stays", "stays"], "HSE06-D3(BJ)": ["stays", "stays", "stays"], "ωB97M-V": ["stays", "stays", "stays"]}}, "log10_of_the_precursor's_uptake_on_Ru(0001)_over_that_on_HfO₂": {"without the inhibitor": {"r²SCAN+rVV10": ["10.0 to 11.7", "9.2 to 12.1", "8.6 to 10.8"], "rev-vdW-DF2": ["12.8 to 15.3", "11.4 to 13.8", "10.5 to 12.3"], "optB88-vdW": ["9.5 to 11.4", "8.8 to 10.8", "8.3 to 9.8"], "spread": [3.9, 3.0, 2.5]}}, "at_250_C": {"the inhibitor": "By r²SCAN+rVV10, on Ru(0001) the inhibitor stays, and on HfO₂ it stays. On Ru(0001) the layer may decompose far sooner than calculated, by a scission that wasn't searched. On Ru(0001) no rate is given for the layer's loss by H₂. On HfO₂ one more molecule would still lower the free energy, by up to 0.8 eV, so a real layer may be denser, and may block better. The film's own surface is like Ru(0001), so in this model further doses of the inhibitor would fare on the film as they do there.", "without the inhibitor": "By r²SCAN+rVV10, on Ru(0001) the precursor binds by 4.2 eV and stays, and is assumed to be taken up at every collision, which is an upper limit, as any barrier on its way in is left out. On Ru(0001) its bound state already has a bond far longer than in the gas, and so is partly reacted. On HfO₂ the precursor is taken up by reacting (Ru(tmm)(CO)₃ → Ru(tmm)(CO)₂* + CO), at about 10^-8 s⁻¹, or at about 10^-5 s⁻¹ if the product of another path (O–H* + Ru(tmm)(CO)₃ → O–Ru(CO)₃(tmm·H)*), which can fall back, is used up at once. Its calculated uptake is at least tenfold faster on Ru(0001) by all 3 methods."}}, "run_times": {"about": "Measured hours of all the calculations that this pair draws on, most of which other records share. A card is a GPU.", "programs": ["dft", "dft", "PET-MAD-S 1.6.0", "dft-python", "simple-dftd3 1.7"], "r²SCAN+rVV10": {"core_hours": 2513.68}, "rev-vdW-DF2": {"core_hours": 316.85}, "optB88-vdW": {"core_hours": 354.41}, "HSE06-D3(BJ)": {"core_hours": 77.5, "card_hours": 0.32}, "ωB97M-V": {"core_hours": 272.38, "card_hours": 0.64}, "searches, and other runs": {"core_hours": 1387.29, "card_hours": 0.41}}}